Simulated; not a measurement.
{"formula": "SrPdSn2", "space_group": "Cmcm", "property": "Bader charges", "method": {"name": "r²SCAN, with Bader's analysis of the density", "program": "our DFT code", "known_error": "In our tests on over 100 crystals, our DFT code's and VASP's mean charges of an element differed by 0.01 e in the median, and by about 0.3 e at most, in perchlorates, where our DFT code's match a calculation with all the electrons."}, "notes": ["A Bader charge is not an oxidation state: in a salt it's usually smaller, and in an alloy it also counts how the atoms share the space.", "Our own script averages the atoms' charges, and gives any maximum of the density on a bond between two like atoms of a non-metal or metalloid to those atoms.", "Electrons between the atoms, as in an electride, count as an atom's unless the density has a maximum there.", "The values leave out spin–orbit coupling."], "values": {"mean_charges_e": {"Sr": 1.37, "Pd": -0.96, "Sn": -0.2}, "mean_basin_volumes_Å3": {"Sr": 20.3, "Pd": 23.4, "Sn": 29.1}}, "structure": {"cell": {"a": 4.444, "b": 12.043, "c": 7.619}, "sites": [["Sr", "4c", 0, 0.061, 0.25], ["Pd", "4c", 0, 0.79, 0.25], ["Sn", "8f", 0, 0.3454, 0.05]], "relaxed_in": "r²SCAN", "starting_structure": "a calculated one from the Alexandria database"}, "ground_state": {"method": "r²SCAN", "program": "our DFT code", "energy_above_hull_meV_per_atom": 9, "magnetic_order": "none"}, "notes_on_the_results": {"notes": ["The remaining notes are on the crystal's structure and ground state.", "The crystal lies 9 meV per atom above another structure of this formula, one built by analogy with a form of SrNiSn₂, in space group Cmcm too but with its atoms arranged differently."]}, "run_times": {"this_property": ["Our DFT code, r²SCAN single point with Bader charges (8 atoms, 480 k-points): 38 s on 4 vCPUs (AMD EPYC)."]}}